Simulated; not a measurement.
{"material": "amorphous Ti₅₁Nb₃₂Ta₁₇ oxide", "nominal_atomic_percent": {"Nb": 9.86, "O": 69.18, "Ta": 5.24, "Ti": 15.72}, "how_its_cells_were_made": "The learned potential PET-MAD-S 1.6 cooled 6 melts of about 101 atoms (starting temperature 3200 to 3700 K) at 71 to 81 K/ps, with its pressure corrected to DFT's, to 45% of their starting temperature, and then to 300 K in a few ps. VASP, in r²SCAN+rVV10 without spin, then relaxed each glass's atoms and volume at 0 K. Springs kept the hot anions from pairing. So fast a quench leaves more disorder than a real glass has, and the composition may really crystallise or unmix.", "cell": "Number 3 of 6. One cell's values scatter about the glass's.", "atoms_in_the_cell": {"Nb": 10, "O": 70, "Ta": 6, "Ti": 15}, "structure": {"method": "A learned potential's quench, last relaxed in r²SCAN+rVV10 by our DFT code.", "cubic_cell_side_angstrom": 10.766, "positions_angstrom": {"Nb": [[6.78, 4.87, 8.62], [5.93, 1.81, 3.06], [1.83, 1.24, 9.94], [9.41, 0.77, 1.96], [2.28, 1.58, 2.35], [9.32, 6.98, 5.07], [8.43, 10.64, 5.06], [0.53, 9.88, 7.59], [10.26, 5.49, 8.3], [6.66, 8.3, 3.0]], "O": [[7.49, 1.47, 5.77], [9.75, 4.44, 2.76], [1.08, 2.89, 5.82], [10.17, 7.34, 0.87], [0.56, 6.55, 9.31], [0.0, 7.55, 4.02], [8.28, 5.91, 8.57], [0.91, 9.59, 5.76], [8.99, 1.49, 8.34], [9.79, 9.06, 8.25], [8.33, 5.26, 5.25], [9.85, 10.3, 3.68], [4.68, 9.4, 10.54], [9.73, 4.53, 10.27], [2.26, 2.78, 0.56], [3.25, 0.29, 8.88], [1.12, 9.1, 2.12], [5.52, 6.71, 2.36], [3.14, 6.31, 6.6], [7.37, 10.36, 7.17], [3.11, 0.6, 6.14], [5.97, 5.37, 10.26], [1.82, 3.38, 3.22], [3.12, 5.39, 9.46], [5.18, 0.61, 4.3], [5.46, 5.45, 7.52], [8.07, 7.24, 3.6], [7.27, 3.49, 7.11], [7.25, 8.82, 9.49], [8.89, 8.69, 5.75], [0.14, 1.73, 2.51], [7.38, 3.11, 9.43], [2.59, 2.74, 8.88], [6.65, 0.65, 9.56], [10.13, 3.55, 8.0], [0.06, 1.82, 10.31], [1.84, 8.53, 7.93], [7.04, 9.54, 4.37], [0.95, 1.04, 7.86], [1.31, 5.13, 7.46], [4.0, 4.61, 1.27], [3.1, 5.43, 4.13], [2.2, 8.1, 10.57], [9.89, 0.37, 6.28], [8.5, 1.93, 0.62], [2.79, 6.81, 2.08], [1.06, 10.11, 9.72], [9.86, 10.18, 0.88], [6.37, 3.29, 4.15], [4.78, 8.98, 3.31], [4.92, 2.81, 10.12], [6.06, 0.76, 1.29], [7.87, 1.02, 3.24], [6.81, 7.61, 7.04], [4.06, 2.08, 2.59], [10.02, 6.6, 6.83], [0.55, 5.1, 4.81], [4.56, 9.11, 6.19], [4.04, 7.74, 8.51], [2.35, 0.39, 0.87], [2.3, 0.2, 3.66], [7.88, 5.62, 1.31], [2.65, 8.48, 4.36], [0.97, 5.12, 1.26], [5.18, 6.84, 4.95], [9.49, 2.79, 5.09], [7.19, 9.11, 1.46], [6.35, 3.33, 1.6], [3.49, 3.41, 6.36], [5.26, 1.76, 7.57]], "Ta": [[3.79, 10.17, 4.85], [9.85, 5.52, 1.14], [2.27, 4.7, 5.81], [3.84, 7.22, 3.54], [4.98, 7.28, 6.78], [7.13, 1.48, 7.73]], "Ti": [[6.14, 5.2, 1.3], [2.33, 6.59, 8.41], [2.48, 4.99, 2.22], [9.36, 2.65, 9.76], [0.78, 9.2, 3.96], [7.77, 3.57, 5.33], [3.13, 9.17, 9.46], [6.34, 9.89, 10.68], [3.5, 1.82, 7.42], [6.45, 2.13, 0.09], [0.04, 3.6, 3.98], [0.57, 8.79, 0.51], [10.54, 2.11, 6.78], [3.46, 3.83, 10.34], [7.96, 8.78, 7.86]]}}, "density": {"method": "The volume that VASP's r²SCAN+rVV10 gave after the learned potential's quench.", "known_error": "It was 4% from the measured density (root mean square) in 45 oxide glasses and dense films.", "g_per_cm3": 5.13}, "thermal_conductivity": {"method": "Calculated by the harmonic theory of Allen and Feldman, in r²SCAN+rVV10 without spin, by our plane-wave PAW DFT code. That relaxed the cell's atoms again at its volume, to 0.003 eV/Å, and found its force constants by perturbation theory, at 500 eV and Γ. They were interpolated to 4×4×4 wavevectors, with the long-ranged forces of the Born charges. A mode's diffusivity sums its couplings to the others by the heat flux, and we gave that sum's delta function a Gaussian's standard deviation of 1.2 meV, which is four spacings of the lower half of the modes. The modes have Bose–Einstein statistics, and the structure is frozen at every temperature. Anharmonicity, the long free paths of sound waves, any electrons' heat and a film's interfaces are left out.", "known_error": "It usually reads low, and it failed its check on films. For about 55 bulk oxide glasses at room temperature, it gave a median 0.8 of the measured value, and 0.65 to 1.1 for eight in ten. About a quarter of those were measured as diffusivities, which we multiplied by our own heat capacities. For 19 oxide and nitride films the median was 0.8 too, but that range was 0.5 to 1.6, and it predicted the changes between one laboratory's films no better than assuming none. In–Zn and In–Ga–Zn oxides read 0.45 to 0.75, and no oxide of Hf or Zr could be checked. Other temperatures are nearly unchecked, and the cold values can be much lower still, as Si₃N₄'s was at 100 K.", "at_300_k_w_per_m_k": 0.953, "along_x_y_and_z_at_300_k_w_per_m_k": [0.961, 0.944, 0.954], "by_temperature_w_per_m_k": {"100 K": 0.44, "150 K": 0.633, "200 K": 0.775, "250 K": 0.878, "300 K": 0.953, "400 K": 1.05, "500 K": 1.11, "600 K": 1.14}}, "dielectric_response": {"method": "Perturbation theory in r²SCAN+rVV10 by our DFT code, on a shifted 2×2×2 mesh, with the ions' part from the harmonic modes at Γ. One soft mode can dominate that part in a cell.", "known_error": "These weren't themselves checked against measurements. In 356 oxide cells both constants were a median 2% above those of a method in VASP, whose static constant erred by about 25% against measured oxides. That one was 1.6 to 1.8 times too high for five of nine films with much La or Zr, and only 0.4 to 0.6 of the four highest measured constants, those of Nb₂O₅, SrTa₂O₆, LaLuO₃ and a bismuth borate.", "electronic_dielectric_constant": 5.27, "static_dielectric_constant": 28.3, "mean_born_charges_e": {"Nb": 6.52, "O": -2.69, "Ta": 6.91, "Ti": 5.43}}, "run_times": ["r²SCAN+rVV10 relaxation, perturbation theory with a field and Allen–Feldman sums in our DFT code (101 atoms): 600 s on 16 vCPUs (AMD EPYC)."]}